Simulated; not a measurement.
{"formula": "GaAl2As3", "space_group": "Cc", "property": "point defect", "of": {"defect": "Mg on Ga's site"}, "method": {"name": "r²SCAN supercell at one k-point, searched from several starting structures in PBEsol, corrected for its size, and set against HSE06's band edges", "program": "VASP 6.6.1, with our DFT code for the band edges and the permittivity, and pydefect 0.10.1 for the correction", "known_error": "Twenty-four acceptors' levels were 0.26 eV from measured ones on average, and mostly too deep; formation energies were 0.5 eV off for Schottky and Frenkel pairs, nearly all in halides, and a like calculation of neutral oxygen vacancies was 0.8 eV off."}, "notes": ["Charges from +1 to −1 were calculated, in a supercell of 48 atoms whose images lie 10.6 Å apart. There, at one mean-value k-point, away from Γ, VASP relaxed eight defect structures with PBEsol, and then, with r²SCAN, the best at each charge that the defect held. A relaxation stops, often at its first step in the second functional, once it is predicted to gain under 4 meV more in the first or 8 meV in the second, and that gain is counted. One that runs out of steps may have up to 50 meV left. The size correction (after Kumagai and Oba) uses a static permittivity of 11.2.", "Only the nearest neighbours are listed, so longer bonds may be left out.", "The remaining notes are on the crystal's structure and ground state.", "The gap in r²SCAN is typically 20 to 30% too narrow, by our tests."], "structure": {"cell": {"a": 6.948, "b": 12.043, "c": 6.948, "beta": 109.41}, "sites": [["Ga", "4a", 0, 0.0831, 0], ["Al", "4a", 0.0001, 0.2499, 0.4999], ["Al", "4a", 0.4993, 0.0834, 0.4999], ["As", "4a", 0.3745, 0.4166, 0.1248], ["As", "4a", 0.3749, 0.2501, 0.6251], ["As", "4a", 0.3752, 0.0834, 0.125]], "relaxed_in": "r²SCAN", "starting_structure": "a calculated one from the Alexandria database"}, "values": {"host_band_gap_eV": 2.08, "stable_charges": [0, -1], "transition_levels": [{"charges": "0/-1", "above_valence_band_eV": 0.05, "below_conduction_band_eV": 2.03, "kind": "shallow acceptor"}], "formation_energy_with_fermi_level_at_valence_band_top_eV": {"0": 1.28, "-1": 1.33}, "formation_energy_with_fermi_level_in_mid_gap_eV": 0.29, "growth_for_these_energies": {"favours_the_defect": "most", "chemical_potentials_from_elements_at_0_K_eV": {"Mg": -1.28, "Ga": -0.85}, "in_equilibrium_with": ["solid GaAs from the Materials Project", "solid Mg₃As₂ from the Materials Project", "solid MgAs₄ from the Materials Project"]}}, "ground_state": {"method": "r²SCAN", "program": "our DFT code", "energy_above_hull_meV_per_atom": 3, "magnetic_order": "none"}, "notes_on_the_results": {"notes": ["Aligned by the mean electrostatic potential, HSE06's valence-band top lies 0.21 eV below r²SCAN's, and its conduction-band bottom 0.08 eV above r²SCAN's, whose gap is 1.79 eV with the supercell's settings. Unless it is said below, a deep level stays put while those edges move, so its depth changes by that edge's shift.", "The level (0/−1) is shallow: no deeper state of its hole was found by a search that began in PBEsol, and a hydrogen-like model with a calculated band mass of 0.44 free-electron masses binds it by roughly 0.048 eV.", "At a charge of −1, it has 4 As at 2.54 Å, where Ga had 4 As at 2.46 Å.", "These energies put the crystal 3 meV per atom above its competing phases of other formulas, which is within the functional's error, so it is taken as level with them, which narrows the chemical potentials' range or fixes them.", "With the Fermi level less than 0.75 eV below the conduction-band bottom its energy is below zero, so it would form until it had pushed the Fermi level back."]}, "run_times": {"this_property": ["Our DFT code, r²SCAN single point (12 atoms, 36 k-points): 12 s on 4 vCPUs (AMD EPYC).", "Our DFT code, HSE06 single point with band energies (12 atoms, 36 k-points, bands at 1 k-point): 69 s on 16 vCPUs (AMD EPYC).", "Our DFT code, r²SCAN single point with band energies (12 atoms, 80 k-points, bands at 4 k-points): 15 s on 4 vCPUs (AMD EPYC).", "Our DFT code, r²SCAN DFPT Γ-point phonons, permittivity and Born charges with their ground state (12 atoms, 4×4×4 k-mesh, 6×6×6 k-mesh for the density and further k-points of its own for the field's response): 83 s on 16 vCPUs (AMD EPYC).", "pydefect, finite-size charge corrections, 7 runs: 2 to 3 s each on 4 vCPUs (AMD EPYC), summing to 15 s.", "Its runs, timed or not, include those on the perfect crystal, and any on an element, but not those behind its hull of competing phases."]}}